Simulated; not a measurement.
{"step": "Al(CH3)2Cl* → Al(CH3)Cl* + CH3*", "covered_by": "iPr-dad*, 2 in the cell, or 1.2 a nm²", "abbreviations": {"iPr-dad": "1,4-diisopropyl-1,4-diazabutadiene, C8H16N2"}, "face": "NiAl(110)", "about": "Part of a network of reactions for the thermal atomic layer deposition of NiAl on itself. The slab was cut from the crystal at rev-vdW-DF2's lattice (a = 2.881 Å), and is 6.2 Å thick, with its lowest 50% of atoms held and Al and Ni outermost. In rev-vdW-DF2 it had the lowest surface energy of 8 endings of 5 low-index faces that aren't polar, each in its smallest cell, at chemical potentials midway between those of the film's equilibria with its two neighbouring solids. In rev-vdW-DF2's tests of this slab with Cl, CO and an adatom, a finer k-mesh than the energies' moved an energy of adsorption by up to 0.02 eV (1.2%), a wider cell (where the site was the same) by 0.01 eV (1.1%), and more held layers by 0.04 eV (2.9%), where the percentages are of those energies' mean size.", "method": "Plane-wave PAW DFT in our DFT code. rev-vdW-DF2 made the structures and vibrations, from starts that learned potentials proposed, and r²SCAN+rVV10, optB88-vdW and RPBE are single points on those structures. optB88-vdW is close kin to rev-vdW-DF2, so their agreement shows little. RPBE has no dispersion, so it binds large fragments too weakly, to the slab and to each other. A star marks what is adsorbed. Energies are electronic, with no zero-point energy unless they say so. PET-MAD ran with D3 dispersion. The slab is Al56Ni56, with its lowest 56 atoms held, in a cell of 1.64 nm² by 25 Å, with a dipole correction. Its k-mesh is 2×2 shifted for structures and 3×3 for energies, which are extrapolated from a Gaussian smearing of 0.2 eV. Each energy had a search for lower electronic states. rev-vdW-DF2's also tested for a magnet, and the other methods have spin only where it found one. In a bond or a structure the slab's atoms are marked (s) and the layer's (l), and z is from the slab's highest atom under the layer alone. Atoms count as bonded within 1.22 times the sum of their covalent radii plus 0.1 Å, and hollows of different stacking aren't told apart. Wavenumbers are with the slab held still, so by the reduced mass the stretch of a bond to one of its atoms is too low, by up to about half where that atom is much the lighter. The layer is held still too, so the stretch of a heavy atom's bond to one of its light atoms can be several times too low. The layer's copies are spectators, and whatever the equation names is added to them. Every structure has that same count, which stay whole on the slab but are arranged anew, and its energy is taken against the layer alone, as its own search arranged it, which needn't be the lowest way. What is added can squeeze the spectators into the rest of a small cell, which can cost more than on a wide face at this coverage. Only a metal atom that is added, bare or in a complex, may bond to spectators, and not if one of its ligands is their like. Any other bond to one counts as another species, and so as another step. Whether such a layer would form, or last at a process's temperature, isn't tested here. Each reactant and product is at its lowest found, in a cell of its own with the whole layer. But Al(CH3)2Cl* was sought by landing the free molecule, so a lower form may lie behind a barrier. A path may pass through such a form, and the values still count from the given one.", "the_layer_alone_in_rev-vdW-DF2": {"copies_by_their_bonds": {"C to 1 Ni; N to 1 Al; N to 1 Al and 1 Ni": 2}}, "search": "The learned potential PET-MAD began 18 scans and 40 guesses with the bonds half made, tried tops in 64 further arrangements of the spectators, and refined the lowest. DFT tried 3 of its lowest paths, and a lower one may exist. Moves between sites, of the spectators too, are taken to be faster than the step.", "known_errors": ["Against 15 barriers of small molecules on Ru, Rh, Ir and NiAl, derived from measurements (three are those of functionals that match molecular beams, one of them RPBE), the mean absolute error was 0.41 eV (46% of the mean size) in rev-vdW-DF2, 0.50 (55%) in r²SCAN+rVV10, 0.35 (39%) in optB88-vdW and 0.16 (18%) in RPBE. On average rev-vdW-DF2 put the 7 from the gas 0.56 eV (77%) too low, the 5 splittings on the surface 0.29 eV (31%) too low and the 3 recombinations 0.28 eV (22%) too high. In rev-vdW-DF2, 29 differences between them of over 0.2 eV (0.87 on average) were 58% off, and 86% had the right sign. So rev-vdW-DF2 missed our pass mark (0.2 eV and 25%, with differences under 50% off and 85% right in sign). RPBE met it. Trends between faces are barely tested. No measured case had a halogen, a precursor or a large ligand, or was on Mo or a silicide.", "In all 26 whole reactions that were checked against tabulated enthalpies (of metal halides, carbonyls and RuO₄), all four methods put the way from the gaseous precursor to the film too far uphill, by a mean 1.6 to 1.9 eV a molecule (47% to 57% of the mean size). Their spread doesn't show this error, and how it's shared among the steps is unknown.", "That check is of clean faces. Among spectators only two values were checked, water's binding among O on Ru and CO's barrier to burning among O on Rh (with 0.44 of a layer, against the measured 0.5), and the mean absolute error was 0.18 eV (20% of the mean size) in rev-vdW-DF2, 0.33 (37%) in r²SCAN+rVV10, 0.18 (21%) in optB88-vdW and 0.27 (30%) in RPBE. These are too few for a pass.", "A lower arrangement may exist. A fragment that is no step's reactant has seldom had such a start.", "Of 161 random states and tops on covered faces, a search twice as long from another seed found one lower by over 0.1 eV for 29 (18%), by 1.12 eV at most, and only a higher one for 25. It found one for 1 of the 2 that had none.", "In 14 random cases with no spin in the narrower cells, VASP's r²SCAN+rVV10 gave the saddles' heights over their two ends within 0.008 eV of this program's on average (1.0% of their mean size), and 0.04 eV at worst."], "outcome": "The top is a saddle that was converged on DFT's forces, with a negative curvature along its mode. DFT relaxations from its two sides gave the structures before and after it. Those could stop at 0.05 eV/Å, so either may be a shelf and no true minimum.", "top_above_the_reactants_eV": {"covered": {"rev-vdW-DF2": 0.45, "r²SCAN+rVV10": 0.37, "optB88-vdW": 0.55, "RPBE": 0.47, "range": "0.18 eV, 39% of their mean size (0.18 eV without RPBE)"}, "clean": {"rev-vdW-DF2": 0.27, "r²SCAN+rVV10": 0.26, "optB88-vdW": 0.29, "RPBE": 0.32}}, "top_above_the_free_molecule_eV": {"covered": {"rev-vdW-DF2": -0.93, "r²SCAN+rVV10": -1.15, "optB88-vdW": -0.96, "RPBE": 0.61, "range": "1.76 eV, 193% of their mean size (0.22 eV without RPBE)", "signs": "differ, but only by RPBE's"}, "clean": {"rev-vdW-DF2": -0.89, "r²SCAN+rVV10": -1.02, "optB88-vdW": -0.92, "RPBE": 0.06}}, "rise_of_the_top_from_the_clean_face_eV": {"rev-vdW-DF2": -0.04, "r²SCAN+rVV10": -0.13, "optB88-vdW": -0.04, "RPBE": 0.55, "range": "0.68 eV, 358% of their mean size (0.09 eV without RPBE)", "signs": "differ, but only by RPBE's"}, "entrance": "PET-MAD pressed the molecule through the layer onto the slab and lifted it off in several ways, and DFT relaxed only the highest point of the lowest one or two, with the height of its centre held and springs that keep its bonds from stretching far, which can raise it. A point whose layer then moved by over 0.8 Å is passed over, so the easiest way in may be lower. It lay 4.7 Å from the slab, and at -0.28 eV against the free molecule in rev-vdW-DF2. So no clear barrier over the gas was seen, but the potential may hide one further in. The layer moved by up to 0.7 Å in that relaxation, so a point further in may lie higher.", "rates": {"about": "By transition-state theory, at kT/h over the highest in free energy of the top and the two sides, with no tunnelling, diffusion or count of equivalent paths. Where two fragments meet, a constant is per site, and is to be multiplied by both coverages. The adsorbate's atoms vibrate harmonically on a rigid slab, with imaginary modes and those under 50 cm⁻¹ raised to that, which understates the entropy of what is loosely bound. They leave out the layer's own vibrations and the entropy of its arrangements. The products apart have no energy here, so no rise to them is counted.", "°C": [200, 300, 400], "forward": {"rev-vdW-DF2_zero_point_change_to_the_top_eV": -0.02, "rev-vdW-DF2_prefactor_over_the_top_at_300_°C_per_s": "3.3e+12", "log10_rate_constant_per_s": {"rev-vdW-DF2": [7.9, 8.7, 9.3], "r²SCAN+rVV10": [8.8, 9.4, 9.9], "optB88-vdW": [6.8, 7.8, 8.5], "RPBE": [7.7, 8.5, 9.1], "range": [2.0, 1.6, 1.4], "range_without_RPBE": [2.0, 1.6, 1.4]}}, "from_the_gas": {"about": "Of an ideal gas that is trapped at every collision, and then either leaves or takes this step, on 15 sites a nm². It assumes a free way to where the path begins, which may be a ready hole in the layer, so the real chance may be orders of magnitude lower.", "collisions_per_site_and_s_at_10_Pa": [8400.0, 7600.0, 7000.0], "log10_chance_per_collision_if_the_way_in_is_free": {"rev-vdW-DF2": [0.0, 0.0, 0.0], "r²SCAN+rVV10": [0.0, 0.0, 0.0], "optB88-vdW": [0.0, 0.0, 0.0], "RPBE": [-12.2, -10.9, -10.0], "range": [12.2, 10.9, 10.0], "range_without_RPBE": [0.0, 0.0, 0.0]}}}, "in_rev-vdW-DF2": {"apart": {"Al(CH3)2Cl*": "Al to 1 Al and 1 Ni; Cl to 1 Al", "CH3*": "C to 1 Al and 2 Ni"}, "along_the_path": {"before": {"eV_against_the_top_on_the_structures_mesh": -0.44, "parting_Al1–C6_Å": 1.99, "bonded": "Al to 2 Al and 1 Ni; Cl to 1 Al"}, "top": {"eV_against_the_top_on_the_structures_mesh": 0.0, "parting_Al1–C6_Å": 2.86, "bonded": "Al to 2 Al and 2 Ni; C to 1 Ni"}, "after": {"eV_against_the_top_on_the_structures_mesh": -0.12, "parting_Al1–C6_Å": 3.63, "bonded": "Al to 2 Al and 2 Ni; C to 1 Al and 1 Ni"}}, "at_the_top": {"bonds_to_the_slab_Å": {"Al1–Ni(s)": [2.37, 2.59], "Al1–Al(s)": [2.91, 2.94], "C6–Ni(s)": [2.09]}, "own_bonds_Å": {"Al1–C2": 1.97, "Al1–Cl10": 2.22}, "bader_charge_e": -0.01, "bader_charges_e": {"Al1": 1.95, "C2": -0.7, "C6": -0.4, "Cl10": -0.83}, "work_function_eV": {"the_layer_alone": 3.62, "with_it": 3.79}, "wavenumbers_cm-1": "67i 48 68 83 108 128 141 148 154 214 237 356 392 582 607 621 670 674 1158 1172 1376 1390 1394 1402 2817 2898 2918 2948 2987 3005", "to_the_nearest_spectators_Å": ["H9–H(l) 2.35", "Cl10–H(l) 2.99"], "structure_Å": "Al1 0.00 0.00 1.80; C2 0.55 -1.26 3.22; H3 1.16 -0.75 3.98; H4 1.11 -2.13 2.84; H5 -0.36 -1.63 3.72; C6 2.59 1.21 1.73; H7 3.02 0.30 2.19; H8 1.84 1.62 2.43; H9 3.39 1.97 1.74; Cl10 -0.83 1.77 2.86; Al(s) 1.45 -1.49 -0.27; Al(s) -0.95 1.93 -0.15; Ni(s) 1.51 0.99 -0.05; Ni(s) -0.90 -0.54 -0.33; H(l) 4.07 3.97 2.79; H(l) -3.48 2.38 4.10"}}, "notes": ["Some of the clean face's values are from a cell of another width.", "In RPBE the reactant lies above the free molecule at this structure, so barriers and rates from that state mean little there."], "run_times": ["a search for a fragment's layers with the learned potential PET-MAD (268 atoms): 5,467 s on 16 vCPUs (AMD EPYC).", "anneals by molecular dynamics, and relaxations with a learned potential, and not DFT (164 atoms): 91 s on one shared H100.", "relaxations with a learned potential, and not DFT (164 atoms): 1 s on one shared H100.", "rev-vdW-DF2 relaxation of a slab in our DFT code, 4 runs (164 atoms): 470 to 652 s each on 16 vCPUs (AMD EPYC).", "rev-vdW-DF2 single point on a slab in our DFT code, with a search for lower electronic states, 4 runs (164 to 174 atoms): 64 to 884 s each on 16 vCPUs (AMD EPYC, Intel Xeon).", "a search for a fragment's poses with the learned potential PET-MAD (122 atoms): 1,490 s on 16 vCPUs (Intel Xeon).", "a search for a step's saddles with the learned potential PET-MAD, 2 runs (122 to 174 atoms): 750 to 2,073 s each on 16 vCPUs (AMD EPYC).", "a search for a fragment's poses among spectators with the learned potential PET-MAD (174 atoms): 1,519 s on 16 vCPUs (AMD EPYC).", "rev-vdW-DF2 search for a saddle and its ends in our DFT code, with the learned potential PET-MAD choosing the steps (174 atoms): 2,395 s on 16 vCPUs (Intel Xeon).", "r²SCAN+rVV10 single point on a slab in our DFT code, with a search for lower electronic states, 2 runs (164 to 174 atoms): 257 to 805 s each on 16 vCPUs (AMD EPYC, Intel Xeon).", "optB88-vdW single point on a slab in our DFT code, with a search for lower electronic states, 2 runs (164 to 174 atoms): 161 to 241 s each on 16 vCPUs (Intel Xeon).", "RPBE single point on a slab in our DFT code, with a search for lower electronic states, 2 runs (164 to 174 atoms): 71 to 100 s each on 16 vCPUs (AMD EPYC, Intel Xeon).", "rev-vdW-DF2 force constants of an adsorbate by finite differences in our DFT code, 2 runs (174 atoms): 961 to 2,462 s each on 16 vCPUs (AMD EPYC, Intel Xeon)."]}